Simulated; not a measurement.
{"formula": "VAsTe", "space_group": "Immm", "property": "band gap", "method": {"name": "HSE06, without phonons or spin–orbit coupling", "program": "dft", "known_error": "In our tests HSE06 left no gap in two magnets that are measured to have one of about 1 eV or more."}, "notes": ["The calculation keeps the crystal's symmetry, so it could miss a gap that needs orbitals or charges to order, or atoms to pair.", "The remaining notes are on the crystal's structure and ground state.", "r²SCAN can give a metal moments that are too large, or that the real one lacks, and can choose the wrong order."], "caution": "The crystal's structure or ground state is in some doubt; see the notes after the results.", "values": {"band_gap_eV": 0.0}, "structure": {"cell": {"a": 3.514, "b": 5.503, "c": 12.402}, "sites": [["V", "4i", 0, 0, 0.3758], ["As", "4g", 0, 0.2752, 0], ["Te", "4j", 0.5, 0, 0.2046]], "relaxed_in": "r²SCAN", "starting_structure": "a calculated one from the Alexandria database"}, "ground_state": {"method": "r²SCAN", "program": "dft", "energy_above_hull_meV_per_atom": 144, "band_gap_eV": 0.0, "band_gap_with_spin_orbit_eV": 0.0, "magnetic_order": "antiferromagnetic"}, "notes_on_the_results": {"notes": ["The remaining notes are on the crystal's structure and ground state.", "In its magnetic order, a distortion strains the crystal by up to 0.4% and shifts atoms by up to 0.04 Å, which is averaged out in the structure that is given."]}, "run_times": {"this_property": ["HSE06 single point with band energies (12 atoms, 80 k-points, bands at 9 k-points, spin-polarised): 73 s on 16 vCPUs (AMD EPYC).", "PBEsol+U single point, 5 runs (12 atoms, 16 k-points, spin-polarised): 10 to 12 s each on 4 vCPUs (Intel Xeon), summing to 56 s.", "PBEsol+U search for the lowest filling of the orbitals (12 atoms, 16 k-points, spin-polarised, light settings): 18 s on 4 vCPUs (Intel Xeon).", "HSE06 single point (12 atoms, 80 k-points, spin-polarised): 52 s on 16 vCPUs (AMD EPYC).", "Together these used 38 vCPU-minutes."]}}